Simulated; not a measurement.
{"material": "amorphous SiO₂/largely crystalline HfO₂ with an oxide layer of 50% Al and 50% Na", "family": "dipole layers between amorphous silica and largely crystalline hafnia", "design": {"dopant": "Na", "codopant": "Al", "share": 50}, "added_cations_1e14_per_cm2": {"Al": 3.63, "Na": 3.63}, "method": "Learned potentials made this structure. NEP89 quenched the two films, and PET-MAD relaxed them, and then, with every mass set to 25 u, melted the middle of the stack at 5000 K, held it at 3200 K for 4.5 ps, cooled it to 1400 K in 9 ps and then to 100 K, and relaxed it. r²SCAN at 500 eV (PAW, Γ point, dipole correction) then relaxed it for up to 12 steps, towards 0.12 eV/Å. Atoms tagged 0 stayed where the potentials put them, and those tagged 2 moved as one body. The undoped stacks' and crystalline oxides' values were calculated beforehand in the DFT code, with the same PAW files. A threshold shift is the vacuum step of a blank, which is the same stack with a layer of HfO₂, less this stack's.", "check_against_measurements": "This method missed its check: for six elements, differences between mean shifts were 0.32 V off, where 0.25 was allowed and predicting no change gives 0.44. That supports a large change's direction, and not its size. The other quantities are unchecked. Measured with Al alone, in other stacks: +40 mV for each 10¹⁴/cm² (Suarez-Segovia et al., IEEE Electron Device Letters), and +0.12 V for 0.56 nm of its oxide (Zheng et al., IEEE Transactions on Electron Devices, 2022). No measured shift was compared for Na.", "limits": "There is no silicon channel, gate metal or fixed charge, and the layer was put at the interface by hand. The potentials have no explicit long-range electrostatics. PET-MAD's energies favour large dipoles more than r²SCAN's do, so it probably exaggerates differences between layers. The slab's free faces can set its gap. The melt's height is fixed by an assumed volume for each oxide, which the added thickness mostly repeats.", "note": "This is one small glass. Its step scatters from glass to glass by 0.6 to 1.2 V, depending on the layer, so only the mean of many is a prediction. A state's shares are as the DFT code divides it among the atoms, and another division would give other shares.", "zero_of_the_shifts": "The blank only adds HfO₂ to HfO₂, which should shift nothing, yet its vacuum step lies 0.26 ± 0.05 V from that of the stack with no layer, for an unknown cause. So the zero of these shifts is unsure by about that much, and those from the blank were mostly more negative than the measured ones.", "threshold_shift_of_all_cells_V": {"mean": -0.811, "standard_error": 0.077, "cells": 125, "mean_from_the_stack_with_no_layer": -0.545}, "r2SCAN": {"vacuum_step_hafnia_less_silica_eV": -1.102, "slab_gap_eV": 4.269, "highest_filled_state_shares": {"O": 0.95, "Si": 0.01, "Hf": 0.04, "Al": 0.0, "Na": 0.0}, "lowest_empty_state_shares": {"O": 0.41, "Si": 0.0, "Hf": 0.59, "Al": 0.0, "Na": 0.0}, "threshold_shift_V": -0.804, "largest_force_left_eV_per_angstrom": 0.077, "dopants": {"Al": {"effective_coordination_number": 4.38, "oxygen_bond_angstrom": 1.817, "share_of_its_oxygens_on_Si": 0.35, "share_of_its_oxygens_on_Hf": 0.71}, "Na": {"effective_coordination_number": 4.13, "oxygen_bond_angstrom": 2.397, "share_of_its_oxygens_on_Si": 0.41, "share_of_its_oxygens_on_Hf": 0.76}}, "Si_O_Si_bridges": 41, "oxygens_on_one_Si": 14, "O_O_bonds": 0}, "structure_from_the_learned_potentials": {"cell_angstrom": [10.5, 10.5, 28.0], "elements": "O O O O O Si O Si O O O O Si O Si O Si O Si O O O O Si O Si Si Si O Si O O O Si O Si Si O Si Si O O Si O O Si O Si O O O O O O O Si Si O O O O Si O O O O O O Si O O Si O Hf O O O O Hf Hf O O Hf O O Hf O O Hf O Hf O O O O O Hf O Hf O O O O O O O Hf O O O Hf Hf Hf O O Hf O Hf Hf O O O Hf Hf Hf O O O O O O Hf Hf Hf O O Hf O O O O O O Hf O Al Al O O Na O Na O Al Na Al O O Na O", "tags": "0001011101010110011000000001011011100000001011011100110001011111101111011222212112112211212122221211222212212112211212122211112221121112111112121111111111111111", "positions_angstrom": [[1.98, 3.914, 7.818], [7.871, 2.614, 7.936], [5.545, 5.747, 6.44], [5.207, 8.031, 10.328], [4.013, 0.08, 5.86], [2.186, 4.806, 13.895], [5.521, 5.394, 10.244], [2.314, 5.053, 10.857], [9.98, 6.447, 5.058], [2.91, 1.456, 12.658], [4.756, 4.007, 8.208], [1.058, 10.107, 12.319], [0.583, 4.335, 8.548], [7.131, 1.014, 11.578], [2.082, 8.87, 11.857], [0.914, 9.46, 8.798], [7.845, 2.907, 6.321], [1.862, 4.591, 12.315], [2.014, 0.014, 9.424], [8.814, 4.104, 5.8], [8.344, 1.584, 5.486], [6.611, 7.559, 8.117], [1.002, 4.284, 5.405], [5.262, 9.753, 6.476], [1.362, 9.98, 6.284], [8.335, 0.04, 6.008], [10.143, 5.045, 5.899], [1.417, 1.201, 12.054], [5.351, 8.254, 5.853], [8.911, 8.274, 18.202], [3.052, 3.635, 14.608], [2.798, 0.661, 8.112], [9.394, 7.351, 13.675], [6.999, 2.648, 11.364], [0.206, 1.91, 12.848], [9.176, 7.733, 5.697], [5.084, 4.227, 6.638], [10.095, 8.07, 6.994], [2.203, 3.553, 6.23], [0.196, 9.522, 7.349], [6.27, 3.27, 6.07], [4.989, 9.603, 8.063], [4.808, 6.347, 14.075], [9.394, 0.018, 7.263], [9.004, 0.877, 9.76], [4.836, 3.989, 9.796], [2.123, 1.965, 5.925], [4.821, 6.623, 11.028], [8.846, 9.428, 11.612], [5.649, 2.756, 10.442], [6.756, 10.362, 6.347], [8.835, 9.25, 5.079], [3.231, 8.825, 12.986], [6.956, 3.481, 12.708], [10.26, 2.956, 8.721], [2.582, 0.539, 6.512], [6.294, 7.138, 6.57], [2.803, 9.514, 10.482], [7.734, 7.048, 5.889], [4.952, 7.717, 14.915], [8.239, 3.22, 10.46], [8.063, 10.45, 10.711], [7.038, 9.696, 9.7], [3.179, 6.109, 14.012], [1.506, 1.239, 10.393], [10.331, 5.324, 7.501], [3.325, 3.905, 10.337], [0.978, 5.089, 9.926], [8.849, 2.383, 9.206], [5.521, 5.116, 14.89], [3.7, 4.014, 5.822], [5.956, 8.713, 9.057], [3.859, 0.159, 15.34], [1.694, 7.376, 21.414], [5.191, 0.694, 22.942], [10.443, 1.007, 21.115], [5.19, 3.501, 22.879], [2.046, 7.634, 19.276], [8.694, 2.126, 21.409], [3.236, 8.777, 15.062], [8.303, 1.743, 14.737], [1.691, 0.694, 22.937], [3.202, 9.193, 18.845], [5.118, 2.166, 14.656], [5.195, 8.754, 22.888], [5.195, 7.378, 21.418], [6.125, 0.21, 17.123], [1.944, 0.135, 18.318], [3.444, 10.042, 22.513], [3.354, 8.258, 17.112], [10.445, 10.044, 22.511], [9.926, 9.72, 14.295], [3.443, 1.008, 21.121], [8.694, 5.941, 22.939], [5.189, 5.94, 22.941], [6.948, 8.786, 20.936], [10.289, 3.918, 18.835], [10.443, 6.26, 21.119], [10.136, 1.118, 14.683], [5.192, 9.161, 19.073], [1.692, 5.94, 22.935], [3.443, 6.261, 21.119], [1.69, 3.501, 22.874], [6.943, 6.262, 21.126], [0.719, 4.921, 14.47], [3.437, 3.53, 20.924], [10.441, 4.79, 22.504], [5.615, 1.901, 19.292], [10.443, 8.781, 20.933], [8.437, 9.804, 18.757], [1.591, 6.842, 17.43], [3.44, 4.79, 22.505], [5.192, 2.126, 21.412], [1.057, 5.352, 18.747], [10.461, 8.699, 17.857], [6.945, 10.044, 22.517], [8.446, 4.434, 18.375], [1.692, 2.126, 21.406], [6.718, 3.566, 18.619], [1.697, 8.752, 22.883], [8.692, 3.502, 22.878], [10.438, 3.532, 20.921], [9.824, 7.972, 15.459], [4.4, 4.218, 16.394], [10.242, 0.334, 18.769], [8.808, 1.856, 19.283], [6.942, 3.535, 20.926], [6.944, 1.011, 21.128], [8.695, 8.753, 22.891], [10.298, 6.276, 16.56], [0.346, 3.461, 16.854], [6.942, 4.791, 22.51], [7.089, 3.267, 14.704], [1.71, 1.877, 17.126], [8.622, 7.237, 19.337], [8.698, 0.695, 22.938], [6.546, 0.08, 19.017], [1.08, 2.254, 19.099], [8.214, 8.094, 16.736], [5.258, 4.796, 18.182], [8.568, 4.489, 15.082], [3.452, 8.784, 20.932], [6.296, 2.956, 16.686], [8.695, 7.38, 21.419], [3.196, 6.438, 10.898], [3.303, 1.817, 14.35], [10.026, 8.707, 12.66], [1.65, 1.468, 15.147], [2.958, 5.46, 16.865], [9.527, 5.209, 12.857], [1.39, 8.065, 15.508], [5.929, 8.119, 16.906], [3.701, 2.332, 16.976], [5.12, 1.293, 16.227], [3.251, 4.943, 19.221], [10.126, 4.708, 15.795], [0.901, 7.785, 11.869], [10.313, 0.862, 16.884], [4.711, 0.083, 11.856], [5.338, 6.544, 12.554]]}, "structure_after_r2SCAN": {"cell_angstrom": [10.5, 10.5, 28.0], "elements": "O O O O O Si O Si O O O O Si O Si O Si O Si O O O O Si O Si Si Si O Si O O O Si O Si Si O Si Si O O Si O O Si O Si O O O O O O O Si Si O O O O Si O O O O O O Si O O Si O Hf O O O O Hf Hf O O Hf O O Hf O O Hf O Hf O O O O O Hf O Hf O O O O O O O Hf O O O Hf Hf Hf O O Hf O Hf Hf O O O Hf Hf Hf O O O O O O Hf Hf Hf O O Hf O O O O O O Hf O Al Al O O Na O Na O Al Na Al O O Na O", "tags": "0001011101010110011000000001011011100000001011011100110001011111101111011222212112112211212122221211222212212112211212122211112221121112111112121111111111111111", "positions_angstrom": [[1.98, 3.914, 7.818], [7.871, 2.614, 7.936], [5.545, 5.747, 6.44], [5.196, 8.041, 10.307], [4.013, 0.08, 5.86], [2.066, 4.928, 13.862], [5.497, 5.394, 10.28], [2.289, 5.085, 10.839], [9.98, 6.447, 5.058], [2.768, 1.557, 12.641], [4.756, 4.007, 8.208], [0.984, 10.158, 12.282], [0.583, 4.335, 8.548], [7.113, 1.046, 11.564], [2.037, 8.935, 11.841], [0.914, 9.46, 8.798], [7.845, 2.907, 6.321], [1.811, 4.639, 12.289], [1.99, 0.041, 9.415], [8.814, 4.104, 5.8], [8.344, 1.584, 5.486], [6.611, 7.559, 8.117], [1.002, 4.284, 5.405], [5.262, 9.753, 6.476], [1.362, 9.98, 6.284], [8.335, 0.04, 6.008], [10.143, 5.045, 5.899], [1.3, 1.26, 12.008], [5.351, 8.254, 5.853], [8.702, 8.459, 18.117], [2.916, 3.763, 14.599], [2.798, 0.661, 8.112], [9.302, 7.458, 13.627], [6.956, 2.672, 11.332], [0.051, 1.951, 12.758], [9.176, 7.733, 5.697], [5.084, 4.227, 6.638], [10.095, 8.07, 6.994], [2.203, 3.553, 6.23], [0.196, 9.522, 7.349], [6.27, 3.27, 6.07], [4.989, 9.603, 8.063], [4.679, 6.476, 14.06], [9.394, 0.018, 7.263], [8.995, 0.903, 9.756], [4.807, 4.001, 9.795], [2.123, 1.965, 5.925], [4.787, 6.65, 11.013], [8.805, 9.436, 11.561], [5.608, 2.743, 10.406], [6.756, 10.362, 6.347], [8.835, 9.25, 5.079], [3.173, 8.926, 12.978], [6.841, 3.536, 12.652], [10.26, 2.956, 8.721], [2.582, 0.539, 6.512], [6.294, 7.138, 6.57], [2.787, 9.571, 10.486], [7.734, 7.048, 5.889], [4.807, 7.837, 14.914], [8.208, 3.251, 10.448], [8.032, 10.481, 10.685], [7.025, 9.733, 9.661], [3.053, 6.236, 13.968], [1.442, 1.269, 10.352], [10.331, 5.324, 7.501], [3.294, 3.926, 10.332], [0.959, 5.12, 9.906], [8.84, 2.406, 9.21], [5.37, 5.23, 14.865], [3.7, 4.014, 5.822], [5.956, 8.721, 9.05], [3.663, 0.294, 15.329], [1.451, 7.58, 21.336], [4.948, 0.897, 22.864], [10.2, 1.211, 21.038], [4.947, 3.704, 22.802], [1.816, 7.834, 19.21], [8.452, 2.33, 21.331], [3.085, 8.906, 15.044], [8.116, 1.828, 14.688], [1.448, 0.898, 22.859], [2.985, 9.375, 18.777], [4.968, 2.252, 14.581], [4.952, 8.958, 22.81], [4.952, 7.582, 21.341], [5.951, 0.354, 17.082], [1.722, 0.304, 18.252], [3.202, 10.246, 22.436], [3.168, 8.397, 17.079], [10.202, 10.248, 22.434], [9.813, 9.852, 14.234], [3.2, 1.212, 21.044], [8.451, 6.145, 22.861], [4.946, 6.144, 22.864], [6.705, 8.99, 20.859], [10.092, 4.116, 18.758], [10.2, 6.464, 21.042], [9.963, 1.244, 14.625], [4.971, 9.326, 19.022], [1.449, 6.144, 22.857], [3.2, 6.465, 21.041], [1.447, 3.705, 22.797], [6.7, 6.465, 21.049], [0.588, 5.06, 14.4], [3.194, 3.734, 20.847], [10.198, 4.994, 22.426], [5.385, 2.061, 19.218], [10.2, 8.985, 20.856], [8.227, 9.984, 18.676], [1.407, 7.0, 17.378], [3.196, 4.994, 22.428], [4.949, 2.33, 21.335], [0.887, 5.521, 18.702], [10.253, 8.869, 17.768], [6.702, 10.248, 22.44], [8.253, 4.624, 18.292], [1.449, 2.329, 21.328], [6.557, 3.706, 18.559], [1.454, 8.956, 22.805], [8.449, 3.706, 22.8], [10.195, 3.736, 20.843], [9.657, 8.121, 15.401], [4.23, 4.37, 16.367], [10.017, 0.528, 18.693], [8.541, 2.042, 19.204], [6.698, 3.739, 20.849], [6.701, 1.215, 21.05], [8.452, 8.957, 22.813], [10.125, 6.418, 16.486], [0.174, 3.638, 16.798], [6.699, 4.995, 22.433], [6.932, 3.364, 14.649], [1.524, 2.046, 17.07], [8.39, 7.436, 19.261], [8.455, 0.898, 22.861], [6.335, 0.239, 18.981], [0.836, 2.422, 19.034], [8.022, 8.262, 16.648], [5.09, 4.932, 18.15], [8.429, 4.579, 14.985], [3.209, 8.988, 20.854], [6.121, 3.084, 16.63], [8.452, 7.584, 21.341], [3.166, 6.468, 10.86], [3.142, 1.942, 14.328], [9.994, 8.788, 12.628], [1.469, 1.638, 15.097], [2.787, 5.614, 16.811], [9.38, 5.331, 12.784], [1.233, 8.204, 15.447], [5.774, 8.32, 16.87], [3.525, 2.474, 16.912], [4.956, 1.444, 16.187], [3.079, 5.148, 19.153], [9.972, 4.859, 15.704], [0.873, 7.836, 11.865], [10.113, 1.049, 16.812], [4.636, 0.202, 11.942], [5.259, 6.641, 12.556]]}, "run_times": ["melt and quench of 2 cells with the learned potential PET-MAD, 64 runs (160 atoms): 2,497 to 6,176 s each on 4 vCPUs (AMD EPYC, Intel Xeon).", "r²SCAN relaxation, 125 runs (160 atoms): 102 to 936 s each on 16 vCPUs (AMD EPYC, Intel Xeon).", "HSE06 single point, 4 runs (160 atoms): 386 to 855 s each on 16 vCPUs (AMD EPYC, Intel Xeon)."]}